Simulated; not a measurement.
{"formula": "Hf2Ni2AlBi", "space_group": "I-42d", "property": "electric field gradients and quadrupole couplings", "method": {"name": "r²SCAN", "program": "our DFT code", "known_error": "In our tests on 74 crystals, 83 quadrupole couplings of various elements lay typically 10% from the measured ones, and within 25% four times in five, though small ones can be far off."}, "notes": ["The gradients are for atoms at rest. Vzz is the tensor's principal value of largest size. A coupling is the size of eQVzz/h, for the isotope's tabulated quadrupole moment Q (Stone, IAEA, INDC(NDS)-0833, 2021, and for Bi arXiv:2503.19488). The gradients are calculated with harder PAW data than usual, which can change the gradients at elements other than Bi by about a tenth.", "Spin–orbit coupling is left out, which can move the gradients at and beside Hf and Bi. In our tests it moved some heavy elements' by next to nothing, and Bi's in Bi₂Se₃ by over half.", "The gradient at Ni is less sure than the known error says. In our repeats of gradients over 0.3 × 10²¹ V/m² that passed our other checks, our DFT code's and VASP's sizes differed by over a quarter at 17 of 48 sites of Ni and 12 of 44 of Ir, against 4% of all others.", "The remaining notes are on the crystal's structure and ground state.", "Without spin–orbit coupling, the gap in r²SCAN of a compound of Pb, Bi or Po can be far wider than the real one, as it is in PbTe and Bi₂Te₃."], "caution": "Some of these results are doubtful; see the notes after them.", "values": {"sites": {"Hf": {"Vzz_1e21_V_per_m2": 9.59, "asymmetry": 0.97, "isotope": "177Hf", "quadrupole_coupling_size_MHz": 781, "highest_NQR_line_MHz": 150}, "Ni": {"Vzz_1e21_V_per_m2": -4.98, "asymmetry": 0.92, "isotope": "61Ni", "quadrupole_coupling_size_MHz": 19.5, "highest_NQR_line_MHz": 11.1}, "Al": {"Vzz_1e21_V_per_m2": -0.51, "asymmetry": 0.0, "isotope": "27Al", "quadrupole_coupling_size_MHz": 1.82, "highest_NQR_line_MHz": 0.546}, "Bi": {"Vzz_1e21_V_per_m2": 8.26, "asymmetry": 0.0, "Vzz_axis": "along c", "isotope": "209Bi", "quadrupole_coupling_size_MHz": 84.3, "highest_NQR_line_MHz": 14.0}}}, "structure": {"cell": {"a": 6.054, "c": 12.095}, "sites": [["Hf", "8c", 0, 0, 0.242], ["Ni", "8d", 0.2377, 0.25, 0.125], ["Al", "4a", 0, 0, 0], ["Bi", "4b", 0, 0, 0.5]], "relaxed_in": "r²SCAN", "starting_structure": "a calculated one from the Open Quantum Materials Database"}, "ground_state": {"method": "r²SCAN", "program": "our DFT code", "energy_above_hull_meV_per_atom": 4, "magnetic_order": "none"}, "notes_on_the_results": {"notes": ["By Löwdin's projections, Bi's p orbital along the axis of Vzz holds 1.24 electrons, and the two across it 1.24 each on average. These counts move charge from anions to cations, so they compare only between sites with like neighbours, and to about 0.03 electron. In our tests an imbalance of under 0.2 electron followed the gradient poorly.", "Where the asymmetry is near 1, Vzz's sign and axis say little."]}, "run_times": {"this_property": ["Our DFT code, r²SCAN single point with electric field gradients (12 atoms, 200 k-points, 800 eV cutoff): 59 s on 4 vCPUs (AMD EPYC).", "Our DFT code, r²SCAN single point (12 atoms, 200 k-points): 37 s on 4 vCPUs (AMD EPYC).", "Together these used 6.4 vCPU-minutes."]}}